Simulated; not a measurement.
{"formula": "Cu3AsS4", "space_group": "Pmn2_1", "property": "band gap under pressure", "method": {"name": "r²SCAN, from cells of slightly less and more volume with the shape and atoms relaxed, at 0 K", "program": "dft", "known_error": "In our tests of r²SCAN on nine mostly stiff crystals without moments, the gap's dE/d ln V was on average 1.0 eV from the measured one and its dE/dP 7 meV per GPa, though a soft crystal's error per GPa can be many times that."}, "notes": ["The remaining notes are on the crystal's structure and ground state.", "r²SCAN puts Cu's and Ag's filled d levels too high, so such a compound's gap is typically 0.6 to 1.1 eV too narrow, and can close."], "values": {"gap_slope_with_pressure_meV_per_GPa": 39.6, "gap_slope_with_log_volume_eV": -3.22, "least_direct_gap_slope_with_log_volume_eV": -3.22, "hydrostatic_bulk_modulus_GPa": 81.3}, "structure": {"cell": {"a": 7.375, "b": 6.408, "c": 6.125}, "sites": [["Cu", "2a", 0, 0.1597, 0], ["Cu", "4b", 0.2493, 0.3284, 0.5047], ["As", "2a", 0, 0.8298, 0.4982], ["S", "2a", 0, 0.1573, 0.372], ["S", "2a", 0, 0.8269, 0.8647], ["S", "4b", 0.2489, 0.6625, 0.3748]], "relaxed_in": "r²SCAN", "starting_structure": "a measured one from the Crystallography Open Database"}, "ground_state": {"method": "r²SCAN", "program": "dft", "energy_above_hull_meV_per_atom": 24, "band_gap_eV": 0.16, "magnetic_order": "none"}, "notes_on_the_results": {"notes": ["With 1% less and more volume (steps of 0.01 in ln V), and the shape and atoms relaxed, the pressure changes by +0.83 and −0.79 GPa, which is a bulk modulus of 81.3 GPa. Each 1% of volume changes a by 0.37%, b by 0.34% and c by 0.29%.", "The r²SCAN gap changes by +33 meV when squeezed and by −31 meV when stretched, so dE/d ln V is −3.22 eV and dE/dP is 39.6 meV per GPa.", "The gap stays direct, so the least direct gap has nearly the same slope."]}, "run_times": {"this_property": ["r²SCAN relaxation in a fixed cell, 6 runs (16 atoms, 150 k-points): from 27 s (3 steps) to 85 s (5 steps) on 16 vCPUs, summing to 5.0 min.", "r²SCAN single point with band energies, 3 runs (16 atoms, 96 k-points): from 18 s to 34 s (both of those: bands at 95 k-points) on 16 vCPUs, summing to 73 s.", "Together these used 1.7 vCPU-hours."]}}